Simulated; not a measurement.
{"formula": "Cs2KAlSb2", "space_group": "Ibam", "property": "effective masses", "method": {"name": "r²SCAN+rVV10 without spin–orbit coupling or phonons, as the bare bands' conductivity masses, averaged over each edge's carriers at 300 K", "program": "The DFT code and BoltzTraP2 26.3.1", "known_error": "In our tests against HSE06 with spin–orbit coupling, r²SCAN's mean masses were 8% off for the electrons of 12 semiconductors and 13% off for the holes of nine, which were mostly too light."}, "notes": ["A carrier's mass is the harmonic mean over directions.", "The distance to the next band is the least at one k-point, among the states within 0.1 eV of the edge.", "Spin–orbit coupling on its heavy atoms can change the masses markedly.", "Coordinates of k are in the reciprocal axes of the conventional cell.", "The remaining notes are on the crystal's structure and ground state.", "The gap in r²SCAN+rVV10 is typically 20 to 30% too narrow, by our tests."], "caution": "Some of these results are doubtful; see the notes after them.", "values": {"electron_mass_mₑ": 0.48, "electron_masses_by_direction_mₑ": {"along c": 0.3, "along a": 0.68, "along b": 0.68}, "electron_density_of_states_mass_mₑ": 0.86, "effective_density_of_conduction_states_at_300_K_per_cm3": 2e+19, "conduction_bottom_at": "near k = (0, 0, 0.57)", "distance_to_the_next_conduction_band_eV": 0.17, "hole_mass_mₑ": 1.2, "hole_masses_by_direction_mₑ": {"along c": 0.66, "along a": 1.2, "along b": 5.4}, "hole_density_of_states_mass_mₑ": 1.8, "effective_density_of_valence_states_at_300_K_per_cm3": 6.1e+19, "valence_top_at": "near k = (0, 0.58, 0)", "distance_to_the_next_valence_band_eV": 0.12}, "structure": {"cell": {"a": 7.977, "b": 16.499, "c": 7.288}, "sites": [["Cs", "8j", 0.2525, 0.3278, 0], ["K", "4a", 0, 0, 0.25], ["Al", "4b", 0.5, 0, 0.25], ["Sb", "8j", 0.1839, 0.589, 0]], "relaxed_in": "r²SCAN+rVV10", "starting_structure": "a calculated one from the Open Quantum Materials Database"}, "ground_state": {"method": "r²SCAN+rVV10", "program": "dft", "energy_above_hull_meV_per_atom": 0, "magnetic_order": "none"}, "notes_on_the_results": {"notes": ["HSE06 puts the conduction bottom at Γ, so the electrons' masses may differ from these."]}, "run_times": {"this_property": ["r²SCAN+rVV10 single point with band energies, 6 runs (12 atoms, 24 k-points): from 8 s (bands at 26 k-points) to 27 s (bands at 172 k-points) on 16 vCPUs, summing to 1.9 min.", "r²SCAN+rVV10 single point with band energies (12 atoms, 24 k-points, bands at 2 k-points): 11 s on 4 vCPUs (Intel Xeon).", "BoltzTraP2, band interpolation and Boltzmann transport (12 atoms, 6 bands, 663 irreducible k-points): 11 s on 4 vCPUs (Intel Xeon).", "Together these used 32 vCPU-minutes."]}}